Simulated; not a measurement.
{"series": "Responses to fields and strains: HfO2 with 4 X on cation sites and 2 anion vacancies, in a cell of 32 formula units, with the dopants clustered on neighbouring sites, stress-free", "what_changes": "the element X", "about": "These values are gathered from the members' own records, and the series may have further members that aren't given here. A pair of members is compared in the methods that have both. The methods disagree on it if two put it in opposite orders, each by more than any stated margin, and it's otherwise too close to tell if one is within that margin. Signs are counted likewise. A percentage is null where the mean size is within the margin. Agreement between methods doesn't show that they're right.", "quantities": [{"quantity": "the polar phase's mean static permittivity", "methods_and_checks": ["DFT, for one domain at 0 K, from structures that the learned potential PET-MAD proposed. Each functional has its own relaxations. Against measurements, the static permittivity of stress-free cells in r²SCAN+rVV10 had errors of −31 to +145% (8 values) in HfO2 and its alloys and −11 to +27% (6 values) in ZrO2 and its alloys."], "members": [{"member": "Al", "r²SCAN+rVV10": 19.9, "r²SCAN": 20.5, "PBEsol": 21.2, "LDA": 20.3, "HSE06": 19.9}, {"member": "Y", "r²SCAN+rVV10": 24.1, "r²SCAN": 25.6, "PBEsol": 26.0, "LDA": 23.2, "HSE06": 24.4}, {"member": "La", "note": "In every method the polar cell lies 27 to 33% of the way from the pure phase to the tetragonal phase, so its piezoelectric constants can be far from an undistorted one's.", "r²SCAN+rVV10": 27.0, "r²SCAN": 27.3, "PBEsol": 29.4, "LDA": 36.5, "HSE06": 26.7}], "agreement": {"margin": 0.3, "all methods": {"on_each_member's_sign": {"agree": 3, "disagree": 0}, "on_each_pair's_order": {"agree": 3, "disagree": 0}}, "r²SCAN against r²SCAN+rVV10": {"on_each_member's_sign": {"agree": 3, "disagree": 0}, "on_each_pair's_order": {"agree": 3, "disagree": 0}, "mean_difference": 0.8, "mean_absolute_difference_as_percent_of_the_mean_size": 3.4, "mean_absolute_difference_in_changes_between_members_as_percent_of_their_mean_size": 16.9}, "PBEsol against r²SCAN+rVV10": {"on_each_member's_sign": {"agree": 3, "disagree": 0}, "on_each_pair's_order": {"agree": 3, "disagree": 0}, "mean_difference": 1.87, "mean_absolute_difference_as_percent_of_the_mean_size": 7.9, "mean_absolute_difference_in_changes_between_members_as_percent_of_their_mean_size": 15.5}, "LDA against r²SCAN+rVV10": {"on_each_member's_sign": {"agree": 3, "disagree": 0}, "on_each_pair's_order": {"agree": 3, "disagree": 0}, "mean_difference": 3.0, "mean_absolute_difference_as_percent_of_the_mean_size": 15.2, "mean_absolute_difference_in_changes_between_members_as_percent_of_their_mean_size": 146.5}, "HSE06 against r²SCAN+rVV10": {"on_each_member's_sign": {"agree": 3, "disagree": 0}, "on_each_pair's_order": {"agree": 3, "disagree": 0}, "mean_difference": 0.0, "mean_absolute_difference_as_percent_of_the_mean_size": 0.8, "mean_absolute_difference_in_changes_between_members_as_percent_of_their_mean_size": 8.5}}}, {"quantity": "the polar phase's e33, in C/m²", "methods_and_checks": ["DFT, for one domain at 0 K, from structures that the learned potential PET-MAD proposed. Each functional has its own relaxations. Signs are for an axis along the polarisation, as counted from the fluorite structure. This quantity wasn't checked against measurements in HfO2 or ZrO2."], "members": [{"member": "Al", "r²SCAN": -1.41, "PBEsol": -1.48, "LDA": -1.61, "HSE06": -1.44}, {"member": "Y", "r²SCAN": 0.52, "PBEsol": 0.24, "LDA": -0.3, "HSE06": 0.31}, {"member": "La", "note": "In every method the polar cell lies 27 to 33% of the way from the pure phase to the tetragonal phase, so its piezoelectric constants can be far from an undistorted one's.", "r²SCAN": -0.84, "PBEsol": -0.73, "LDA": -0.82, "HSE06": -0.57}]}, {"quantity": "the polar phase's d33 with its plane clamped, in pm/V", "methods_and_checks": ["DFT, for one domain at 0 K, from structures that the learned potential PET-MAD proposed. Each functional has its own relaxations. Signs are for an axis along the polarisation, as counted from the fluorite structure. This quantity wasn't checked against measurements in HfO2 or ZrO2."], "members": [{"member": "Al", "r²SCAN": -3.8, "PBEsol": -4.18, "LDA": -4.31, "HSE06": -3.89}, {"member": "Y", "r²SCAN": 1.88, "PBEsol": 1.07, "LDA": -0.63, "HSE06": 1.14}, {"member": "La", "note": "In every method the polar cell lies 27 to 33% of the way from the pure phase to the tetragonal phase, so its piezoelectric constants can be far from an undistorted one's. The polar phase's softest strain has a modulus of 61 GPa in r²SCAN+rVV10, 59 GPa in r²SCAN, 52 GPa in PBEsol, 29 GPa in LDA and 56 GPa in HSE06, so the constants d that involve it are uncertain.", "r²SCAN": -2.25, "PBEsol": -2.0, "LDA": -2.09, "HSE06": -1.48}]}, {"quantity": "the tetragonal phase's mean static permittivity", "methods_and_checks": ["DFT, for one domain at 0 K, from structures that the learned potential PET-MAD proposed. Each functional has its own relaxations. Against measurements, the static permittivity of stress-free cells in r²SCAN+rVV10 had errors of −31 to +145% (8 values) in HfO2 and its alloys and −11 to +27% (6 values) in ZrO2 and its alloys."], "members": [{"member": "Al", "note": "In every method the tetragonal cell has distorted with the cell's own period, and only 33 to 57% of the Hf and Zr that could have eight bonds keep them. That can halve its permittivity.", "r²SCAN+rVV10": 26.6, "r²SCAN": 26.7, "PBEsol": 28.4, "LDA": 31.3, "HSE06": 24.4}, {"member": "Y", "note": "In r²SCAN, PBEsol and HSE06 the tetragonal cell has distorted with the cell's own period, and only 57 to 62% of the Hf and Zr that could have eight bonds keep them. That can halve its permittivity. The other methods are in a less distorted form. In r²SCAN+rVV10 the tetragonal cell would deform if it were wholly free, so its permittivity is only that of a held cell. The other methods weren't tested for that. The tetragonal phase's ions don't respond linearly to fields of ±1 MV/cm in r²SCAN+rVV10, so its linear values may hold only for much smaller ones.", "PBEsol": 31.8, "LDA": 65.1, "HSE06": 29.8}, {"member": "La", "note": "In every method the tetragonal cell has distorted with the cell's own period, and only 14 to 19% of the Hf and Zr that could have eight bonds keep them. That can halve its permittivity.", "r²SCAN+rVV10": 27.1, "r²SCAN": 29.0, "PBEsol": 29.0, "LDA": 27.4, "HSE06": 27.8}]}, {"quantity": "the monoclinic phase's mean static permittivity", "methods_and_checks": ["DFT, for one domain at 0 K, from structures that the learned potential PET-MAD proposed. Each functional has its own relaxations. Against measurements, the static permittivity of stress-free cells in r²SCAN+rVV10 had errors of −31 to +145% (8 values) in HfO2 and its alloys and −11 to +27% (6 values) in ZrO2 and its alloys."], "members": [{"member": "Al", "r²SCAN+rVV10": 16.7, "r²SCAN": 17.2, "PBEsol": 17.4, "LDA": 16.6, "HSE06": 17.0}, {"member": "Y", "r²SCAN+rVV10": 16.8, "r²SCAN": 17.2, "PBEsol": 17.7, "LDA": 16.8, "HSE06": 16.6}, {"member": "La", "note": "In HSE06 the monoclinic cell lies 26% of the way from the pure phase to the tetragonal phase, so its permittivity can be far from an undistorted one's.", "r²SCAN+rVV10": 20.9, "r²SCAN": 22.0, "PBEsol": 21.6, "LDA": 19.9, "HSE06": 20.2}], "agreement": {"margin": 0.2, "all methods": {"on_each_member's_sign": {"agree": 3, "disagree": 0}, "on_each_pair's_order": {"agree": 2}}, "r²SCAN against r²SCAN+rVV10": {"on_each_member's_sign": {"agree": 3, "disagree": 0}, "on_each_pair's_order": {"agree": 2, "disagree": 0}, "mean_difference": 0.667, "mean_absolute_difference_as_percent_of_the_mean_size": 3.7, "mean_absolute_difference_in_changes_between_members_as_percent_of_their_mean_size": 16.7}, "PBEsol against r²SCAN+rVV10": {"on_each_member's_sign": {"agree": 3, "disagree": 0}, "on_each_pair's_order": {"agree": 2, "disagree": 0}, "mean_difference": 0.767, "mean_absolute_difference_as_percent_of_the_mean_size": 4.2, "mean_absolute_difference_in_changes_between_members_as_percent_of_their_mean_size": 4.8}, "LDA against r²SCAN+rVV10": {"on_each_member's_sign": {"agree": 3, "disagree": 0}, "on_each_pair's_order": {"agree": 2, "disagree": 0}, "mean_difference": -0.367, "mean_absolute_difference_as_percent_of_the_mean_size": 2.0, "mean_absolute_difference_in_changes_between_members_as_percent_of_their_mean_size": 23.8}, "HSE06 against r²SCAN+rVV10": {"on_each_member's_sign": {"agree": 3, "disagree": 0}, "on_each_pair's_order": {"agree": 2, "disagree": 0}, "mean_difference": -0.2, "mean_absolute_difference_as_percent_of_the_mean_size": 2.2, "mean_absolute_difference_in_changes_between_members_as_percent_of_their_mean_size": 23.8}}}]}